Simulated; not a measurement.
{"material": "R-3m PdCoO₂(01-15) on P6₃/mcm Hf₅Al₃N(0001)", "family": "joints between two conductors", "design": {"substrate": "Hf5Al3N", "film": "PdCoO2", "fit": 1}, "method": "One abrupt interface between two stoichiometric slabs in vacuum, at 0 K, with the film strained to the substrate. Indices are on the axes of each space group's standard setting. Each crystal was relaxed beforehand in r²SCAN+rVV10 in VASP. The learned potential PET-MAD ranked its faces and endings, and with D3 chose the arrangement, and but for magnetic metals and some other magnets set the film's thinning and inner displacements and each slab's far face, which DFT holds as they are. r²SCAN+rVV10 in our DFT code (PAW, 480 eV, dipole correction) relaxed up to 6 Å on each side of the interface, and the same atoms of each slab alone, for up to three pairs of endings. The values are those of the pair with the highest work of separation less the cost of its two cuts, which is the potential's less what the bare slabs gain in DFT.", "check_against_measurements": {"summary": "The works were compared with published values for 30 pairs. The 6 pairs of solid elements, whose values rest on estimated surface energies, were 0.27 J/m² off (root mean square), but the 24 of a metal on a carbide, nitride or boride, mostly measured as liquid drops and then raised by 28% (the median by which the solid metals' calculated surface energies exceed their liquids' measured surface tensions), were 1.3 J/m² too high on average, and their differences hardly beat predicting none (1.15 against 1.26 J/m²). The work functions of 41 faces, nearly all of elements, were 0.31 eV off, and 0.11 eV too low on average. Works between other compounds, and the distance, are unchecked. About a fifth of the library was added after this comparison: most of its magnets, ordered alloys and semimetals, every crystal of over 24 atoms, and those with Pr, Nd or a noble gas.", "properties": {"work of separation": {"bar": "missed, with an error in a change of 1.18 J/m², against a bar of 0.45 and 1.44 for predicting no change", "least_change_taken_as_resolved": "1.45 J/m²"}, "contact potential": {"bar": "missed, with an error in a change of 0.41 eV, against a bar of 0.30 and 0.82 for predicting no change", "least_change_taken_as_resolved": "0.45 eV"}}}, "warnings": ["Nothing tests how far the two crystals would react in time, or whether this interface could be grown. Other faces, endings or oxygen contents can give very different values."], "caution": "Some of these results are doubtful; see the notes after them.", "substrate": {"formula": "Hf5Al3N", "space_group": "P6_3/mcm", "lattice_lengths_A": [8.031, 8.031, 5.629], "face": "(0001)", "cells_in_the_ending": 1, "outer_planes_before_relaxing": "Hf₂N, Hf₃Al₃ at 1.4 Å, Hf₂N at 2.8 Å", "on_the_relaxed_bare_face": "each element's outermost atom lies at a depth of 0.0 Å for Hf, 0.5 Å for N and 1.0 Å for Al", "bare_work_function_eV": 3.17}, "film": {"formula": "PdCoO2", "space_group": "R-3m", "lattice_lengths_A": [2.817, 2.817, 17.74], "face": "(01-15)", "cells_in_the_ending": 1, "outer_planes_before_relaxing": "Pd, CoO₂ at 1.0 Å, Pd at 2.0 Å, CoO₂ at 3.0 Å", "on_the_relaxed_bare_face": "each element's outermost atom lies at a depth of 0.0 Å for Pd, 0.7 Å for O and 0.9 Å for Co", "note": "The lattice lengths are the unstrained crystal's, and the bare levels the strained film's.", "bare_work_function_eV": 4.13}, "fit": "3 cells of PdCoO₂(01-15) on 1 of Hf₅Al₃N(0001), with [3-411] along [11-20], in 55.9 Å² and 117 atoms; the film is strained by −3.1% and −5.0% in the plane and +4.2% along its normal", "values": {"work_of_separation_J_per_m2": 5.07, "shortest_distance_across_A": 1.98, "contact_potential_eV": 0.96}, "standard_errors": {}, "definitions": {"work_of_separation_J_per_m2": "The energy to part the interface into two relaxed slabs, with the film still strained.", "shortest_distance_across_A": "The shortest distance between an atom of the substrate and one of the film.", "contact_potential_eV": "The film's work function less the substrate's, on the bare faces that join."}, "search": ["the learned potential PET-MAD, with D3's dispersion, relaxed 32 placings of 4 pairs of endings, and has a work of separation of 4.92 J/m² for this one", "Hf₅Al₃N ends, before relaxing and in one cell of its face, in Hf₂N, Hf₃Al₃ at 1.4 Å, Hf₂N at 2.8 Å", "PdCoO₂ ends, before relaxing and in one cell of its face, in Pd, CoO₂ at 1.0 Å, Pd at 2.0 Å, CoO₂ at 3.0 Å"], "other_endings": ["in the same DFT with PdCoO₂ ending in CoO₂, Pd at 1.1 Å, CoO₂ at 2.1 Å, which ranks 0.52 J/m² behind: contact potential +2.50 eV and work of separation 4.56 J/m², with a bare work function of 5.67 eV for PdCoO₂ and Co–N nearest across (its joined cell's furthest atom, of N, moved 0.77 Å)", "in the same DFT with Hf₅Al₃N ending in Hf₃Al₃, Hf₂N at 1.4 Å, Hf₃Al₃ at 2.8 Å, which ranks 0.66 J/m² behind: contact potential −0.42 eV and work of separation 4.47 J/m², with a bare work function of 4.56 eV for Hf₅Al₃N and O–Al nearest across (its joined cell's furthest atom, of Al, moved 0.80 Å)"], "bonding": "shortest distance across 1.98 Å (O–Hf, the film's atom first); contacts within 1.17 times their covalent radii and 0.7 Å of both atoms' shortest: O–Hf 7.2 per nm² at 1.98–2.28 Å, Co–N 1.8 per nm² at 2.08 Å, Pd–Al 7.2 per nm² at 2.44–2.70 Å, Co–Hf 5.4 per nm² at 2.47–3.30 Å, Pd–Hf 12.5 per nm² at 2.50–3.10 Å", "structure": {"cell_A": [[8.031, 0.0, 0.0], [-4.016, 6.955, 0.0], [0.0, 0.0, 38.4]], "symbols": "Hf Hf Hf Al Al Al Hf Hf N Hf Hf Hf Al Al Al Hf Hf N Hf Hf Hf Al Al Al Hf Hf N Hf Hf Hf Al Al Al Hf Hf N Hf Hf Hf Al Al Al Hf Hf N O Co O Pd O Co O Pd O Co O Pd O Co O Pd O Co O Pd O Co O Pd O Co O Pd O Co O Pd O Co O Pd O Co O Pd O Co O Pd O Co O Pd O Co O Pd O Co O Pd O Co O Pd O Co O Pd O Co O Pd O Co O Pd", "substrate_atoms": 45, "positions_from_the_learned_potential_A": [[-3.1, 5.37, 6.83], [6.2, 0.0, 6.83], [0.92, 1.59, 6.83], [-1.6, 2.78, 6.55], [3.21, 0.0, 6.54], [2.41, 4.18, 6.56], [-0.0, 4.64, 7.8], [4.02, 2.31, 7.8], [4.02, 6.95, 8.05], [-0.91, 1.58, 9.48], [1.82, 0.0, 9.48], [3.11, 5.38, 9.48], [-2.38, 4.12, 9.34], [4.76, 0.0, 9.35], [1.64, 2.84, 9.34], [4.02, 2.32, 10.8], [-0.0, 4.64, 10.8], [0.0, 0.0, 10.85], [-3.11, 5.39, 12.24], [6.22, 0.0, 12.24], [0.9, 1.57, 12.24], [-1.62, 2.81, 12.24], [3.24, 0.0, 12.24], [2.39, 4.15, 12.24], [-0.0, 4.64, 13.65], [4.02, 2.32, 13.65], [0.0, 0.0, 13.65], [-0.9, 1.6, 15.02], [1.81, 0.01, 15.04], [3.11, 5.38, 14.98], [5.59, 4.16, 14.97], [0.73, 6.94, 15.12], [1.69, 2.82, 15.2], [4.25, 2.41, 16.65], [-0.23, 4.43, 16.54], [0.04, 0.06, 16.36], [-3.12, 5.46, 17.84], [2.24, 6.92, 17.57], [0.86, 1.53, 17.93], [-1.64, 2.9, 18.46], [3.3, 0.04, 17.65], [2.27, 4.12, 17.59], [0.21, 5.02, 19.49], [3.38, 3.1, 19.9], [3.74, 6.84, 18.98], [0.69, 0.42, 31.86], [3.0, 6.82, 31.59], [-0.12, 3.98, 31.49], [-2.03, 6.63, 30.6], [2.89, 6.88, 29.76], [-0.21, 4.03, 29.61], [-0.65, 5.83, 29.41], [4.23, 6.1, 28.53], [-0.26, 4.06, 27.69], [-0.69, 5.85, 27.5], [-2.46, 5.33, 27.3], [-0.26, 0.97, 26.46], [-0.75, 5.88, 25.62], [-2.52, 5.36, 25.41], [1.07, 0.2, 25.2], [0.63, 5.12, 24.45], [-2.57, 5.4, 23.52], [1.0, 0.23, 23.28], [3.24, 6.64, 23.01], [-1.14, 4.61, 22.46], [0.96, 0.27, 21.39], [3.27, 6.69, 21.0], [6.81, 1.52, 20.88], [2.48, 0.07, 19.96], [2.03, 2.74, 31.86], [0.32, 2.18, 31.59], [1.22, 6.3, 31.49], [3.32, 1.99, 30.6], [0.21, 2.25, 29.76], [1.12, 6.35, 29.61], [4.71, 1.19, 29.41], [1.56, 1.47, 28.53], [1.08, 6.38, 27.69], [4.67, 1.21, 27.5], [2.9, 0.69, 27.3], [1.08, 3.29, 26.46], [4.63, 1.24, 25.59], [2.85, 0.71, 25.4], [2.43, 2.5, 25.23], [5.95, 0.47, 24.31], [2.79, 0.73, 23.49], [2.36, 2.53, 23.37], [0.58, 2.01, 23.16], [0.13, 6.95, 22.2], [2.32, 2.58, 21.5], [0.53, 2.05, 21.12], [0.13, 3.84, 21.14], [4.89, 1.13, 19.47], [3.37, 5.06, 31.86], [1.66, 4.5, 31.59], [6.57, 1.67, 31.49], [4.66, 4.31, 30.6], [1.55, 4.56, 29.76], [6.48, 1.72, 29.61], [-1.98, 3.51, 29.41], [2.9, 3.79, 28.53], [6.43, 1.74, 27.69], [-2.03, 3.53, 27.5], [4.23, 3.01, 27.3], [2.42, 5.6, 26.46], [5.95, 3.57, 25.61], [4.19, 3.03, 25.4], [3.75, 4.83, 25.19], [-0.73, 2.76, 24.42], [4.15, 3.06, 23.49], [3.71, 4.85, 23.29], [1.95, 4.33, 23.25], [5.51, 2.29, 22.21], [3.68, 4.82, 21.29], [1.85, 4.39, 21.33], [1.44, 6.13, 20.83], [-2.41, 4.41, 20.22]], "relaxed_positions_A": [[-3.1, 5.37, 6.83], [6.2, 0.0, 6.83], [0.92, 1.59, 6.83], [-1.6, 2.78, 6.55], [3.21, 0.0, 6.54], [2.41, 4.18, 6.56], [-0.0, 4.64, 7.8], [4.02, 2.31, 7.8], [4.02, 6.95, 8.05], [-0.91, 1.58, 9.48], [1.82, 0.0, 9.48], [3.11, 5.38, 9.48], [-2.38, 4.12, 9.34], [4.76, 0.0, 9.35], [1.64, 2.84, 9.34], [4.02, 2.32, 10.8], [-0.0, 4.64, 10.8], [0.0, 0.0, 10.85], [-3.11, 5.39, 12.24], [6.22, 0.0, 12.24], [0.9, 1.57, 12.24], [-1.62, 2.81, 12.24], [3.24, 0.0, 12.24], [2.39, 4.15, 12.24], [0.0, 4.64, 13.65], [4.02, 2.32, 13.65], [0.0, 0.0, 13.65], [-0.91, 1.6, 15.0], [1.82, 0.02, 15.02], [3.11, 5.38, 14.96], [5.61, 4.16, 14.97], [0.74, 6.96, 15.12], [1.68, 2.83, 15.19], [4.25, 2.43, 16.67], [-0.2, 4.48, 16.55], [0.05, 0.04, 16.36], [-3.1, 5.44, 17.78], [2.25, 6.89, 17.56], [0.88, 1.51, 17.87], [-1.62, 2.88, 18.43], [3.32, 0.05, 17.63], [2.27, 4.09, 17.59], [0.17, 5.0, 19.54], [3.42, 3.0, 19.91], [3.76, 6.8, 18.97], [0.66, 0.42, 31.84], [2.97, 6.81, 31.57], [-0.15, 3.98, 31.47], [-2.06, 6.62, 30.58], [2.86, 6.88, 29.74], [-0.24, 4.03, 29.59], [-0.68, 5.82, 29.39], [4.2, 6.1, 28.51], [-0.29, 4.05, 27.67], [-0.72, 5.84, 27.49], [-2.49, 5.32, 27.28], [-0.29, 0.96, 26.44], [-0.77, 5.87, 25.59], [-2.54, 5.35, 25.39], [1.05, 0.19, 25.2], [0.61, 5.1, 24.42], [-2.57, 5.38, 23.5], [0.99, 0.21, 23.28], [3.24, 6.62, 23.01], [-1.15, 4.58, 22.43], [0.97, 0.23, 21.39], [3.28, 6.65, 20.99], [6.83, 1.47, 20.9], [2.47, 0.09, 19.93], [2.0, 2.74, 31.84], [0.29, 2.18, 31.57], [1.19, 6.29, 31.47], [3.29, 1.99, 30.58], [0.18, 2.24, 29.74], [1.09, 6.35, 29.59], [4.68, 1.18, 29.39], [1.53, 1.46, 28.51], [1.05, 6.37, 27.67], [4.64, 1.21, 27.49], [2.86, 0.68, 27.28], [1.05, 3.28, 26.44], [4.61, 1.22, 25.58], [2.83, 0.7, 25.39], [2.41, 2.49, 25.22], [5.94, 0.45, 24.31], [2.78, 0.71, 23.49], [2.35, 2.52, 23.36], [0.58, 1.99, 23.15], [0.13, 6.91, 22.22], [2.33, 2.52, 21.49], [0.54, 2.0, 21.11], [0.14, 3.8, 21.14], [4.96, 1.07, 19.52], [3.34, 5.05, 31.84], [1.63, 4.5, 31.57], [6.54, 1.66, 31.47], [4.63, 4.3, 30.58], [1.52, 4.56, 29.74], [6.45, 1.71, 29.59], [-2.01, 3.5, 29.39], [2.87, 3.78, 28.51], [6.4, 1.73, 27.67], [-2.06, 3.52, 27.49], [4.2, 3.0, 27.28], [2.39, 5.6, 26.44], [5.93, 3.55, 25.59], [4.17, 3.02, 25.39], [3.73, 4.82, 25.19], [-0.75, 2.75, 24.39], [4.14, 3.03, 23.49], [3.7, 4.83, 23.28], [1.94, 4.31, 23.23], [5.51, 2.24, 22.21], [3.7, 4.77, 21.31], [1.88, 4.35, 21.27], [1.44, 6.1, 20.84], [-2.43, 4.41, 20.18]], "largest_force_eV_per_A": 0.063}, "notes_on_the_results": {"warnings": ["The joined cell has rearranged, moving an atom of Pd in PdCoO₂ by 1.7 Å, and another search could end elsewhere."]}, "run_times": ["structure search with the learned potential PET-MAD and D3 (117 atoms): 395 s on 16 vCPUs (AMD EPYC).", "r²SCAN+rVV10 relaxation of a slab in our DFT code, 7 runs (45 to 117 atoms): 72 to 334 s each on 16 vCPUs (Intel Xeon).", "r²SCAN+rVV10 single point of a slab in our DFT code, 7 runs (45 to 117 atoms): 83 to 658 s each on 16 vCPUs (AMD EPYC, Intel Xeon)."]}